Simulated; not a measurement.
{"material": "Cu₂Sb on Ge(111)", "family": "metallic compounds on silicon and germanium", "design": {"semiconductor": "Ge", "face": "(111)", "contact": "Cu2Sb"}, "name": "Cu₂Sb on Ge(111)", "semiconductor": "Ge", "semiconductor_face": "(111)", "contact": "Cu2Sb", "contact_structure": "relaxed from COD 9008317", "contact_space_group": "P4/nmm", "spin": "none, so any magnetic order is left out", "terminating_element": null, "segregated_element": null, "method": "Periodic cells of alternating semiconductor and contact, each with two interfaces and its own orientation of the contact, which takes the strain. The learned potential PET-MAD chose each cell's endings and arrangement. Our DFT code then relaxed all but the semiconductor's middle in r²SCAN (PAW, 480 eV). A barrier joins r²SCAN's Fermi level to the bulk's HSE06 band edges through the electrostatic potential in that middle, with spin–orbit coupling in the valence edge. It and the interface energy are means of the cell's two interfaces. The interface energy is against the bulk semiconductor and the strained contact, whose strain energy is the learned potential's, at the chemical potentials given, which are in the middle of any range that is left free, and against the pure element for any added atoms. That with no reservoir has each cell at the potentials that favour it least, of those that the two crystals allow. A relaxation has settled once its forces are under 0.12 eV/Å and the next step promises under 0.03 eV, or once they are under 0.35 eV/Å and two steps have gained under 0.03 eV.", "check_against_measurements": {"summary": "This method failed its comparison with measurements on such contacts. Against published barriers of 12 compound contacts on Si and Ge, half of them sputtered nitrides and most with one reading, it was 0.30 eV off (root mean square). The difference between two contacts was 0.36 eV off, which is worse than the 0.26 eV of predicting none, and had the right sign in only 7 of 18 pairs that differ by 0.2 eV or more. Three of the nitrides, including the worst miss, had an amorphous layer at the interface, which the calculation lacks, but it fails without them too. SiGe and interface energies are unchecked. So these values are this method's, and aren't known to be a real contact's.", "properties": {}}, "known_limit": "In the comparison with measurements, six of the seven contacts on Ge whose electron barriers were calculated under 0.35 eV measure 0.49 to 0.60 eV. So a low calculated electron barrier on Ge, or a high one for holes, is probably not a real contact's.", "notes": ["every interface is clean and at 0 K; the search lets the outer 3 to 4 Å of each crystal mix, which for a reactive metal can take up most or all of the contact, as that may be only 11 Å thick", "the search is short and can miss the lowest arrangement, and the barriers have no image lowering or band bending", "the k-mesh is shifted to leave out the zone's centre, so states at a band's very edge aren't sampled; a negative barrier means that the Fermi level lies in the band, and its size is rough", "VASP supplied the band edges' small steps from the k-mesh to the true extrema, and the spin–orbit shift"], "electron_barrier_eV": 0.36, "hole_barrier_eV": 0.29, "hse06_band_gap_eV": 0.65, "interface_energy_J_per_m2": 0.36, "interface_energy_with_no_reservoir_J_per_m2": 0.36, "values_are": "means over the cells", "cells_without_a_result": 0, "barrier_standard_error_eV": 0.1, "barrier_standard_error_is": "from the 0.14 eV by which such a contact's cells usually scatter", "chemical_potentials_against_the_elements_eV": {"Ge": 0.0, "Cu": 0.03, "Sb": 0.03}, "cells": [{"contact_face": "(101)", "contact_strains_percent": [0.2, -4.2], "area_angstrom2": 55.8, "formula": "Cu32Ge64Sb20", "electron_barrier_eV": 0.36, "hole_barrier_eV": 0.29, "interface_energy_J_per_m2": 0.35, "k_mesh": [4, 4, 1], "largest_force_eV_per_angstrom": 0.039, "relaxation_settled": true, "thickest_mixed_layer_angstrom": 0.0, "contact_atoms": 52, "contact_atoms_over_3.6_angstrom_from_the_semiconductors": 44, "structure_from_the_learned_potential": {"lattice_angstrom": [[8.027, 0.0, 0.0], [-4.013, 6.951, 0.0], [-3.529, -0.287, 42.67]], "species": ["Cu", "Cu", "Cu", "Cu", "Cu", "Cu", "Cu", "Cu", "Sb", "Sb", "Sb", "Sb", "Ge", "Ge", "Ge", "Ge", "Ge", "Ge", "Ge", "Ge", "Ge", "Ge", "Ge", "Ge", "Ge", "Ge", "Ge", "Ge", "Ge", "Ge", "Ge", "Ge", "Ge", "Ge", "Ge", "Ge", "Ge", "Ge", "Ge", "Ge", "Ge", "Ge", "Ge", "Ge", "Ge", "Ge", "Ge", "Ge", "Ge", "Ge", "Ge", "Ge", "Ge", "Ge", "Ge", "Ge", "Ge", "Ge", "Ge", "Ge", "Ge", "Ge", "Ge", "Ge", "Ge", "Ge", "Ge", "Ge", "Ge", "Ge", "Ge", "Ge", "Ge", "Ge", "Ge", "Ge", "Sb", "Sb", "Sb", "Sb", "Cu", "Cu", "Cu", "Cu", "Cu", "Cu", "Cu", "Cu", "Sb", "Sb", "Sb", "Sb", "Cu", "Cu", "Cu", "Cu", "Cu", "Cu", "Cu", "Cu", "Sb", "Sb", "Sb", "Sb", "Cu", "Cu", "Cu", "Cu", "Cu", "Cu", "Cu", "Cu", "Sb", "Sb", "Sb", "Sb"], "cartesian_positions_angstrom": [[-0.042, 2.357, -17.19], [1.978, 5.826, -17.178], [-3.82, 6.866, -16.07], [2.188, 3.37, -16.07], [3.957, 0.044, -15.922], [-2.047, 3.51, -15.86], [6.129, 1.09, -15.526], [0.123, 4.59, -15.526], [-1.996, 5.808, -14.642], [4.015, 2.318, -14.641], [0.234, 2.195, -14.546], [2.274, 5.651, -14.543], [-2.004, 5.796, -11.973], [4.014, 2.321, -11.972], [2.01, 5.796, -11.884], [0.004, 2.32, -11.882], [-0.012, 6.962, -11.109], [6.008, 3.486, -11.112], [-3.997, 6.946, -11.073], [2.022, 3.472, -11.073], [6.023, 3.477, -8.632], [0.006, 6.95, -8.631], [2.017, 3.473, -8.606], [-4.002, 6.948, -8.607], [6.026, 1.16, -7.794], [0.003, 4.632, -7.793], [2.017, 1.156, -7.785], [4.021, 4.632, -7.785], [2.007, 1.158, -5.325], [0.0, 4.634, -5.325], [6.02, 1.158, -5.325], [4.013, 4.634, -5.325], [4.013, 2.317, -4.506], [2.007, 5.793, -4.506], [0.0, 2.317, -4.506], [-2.007, 5.793, -4.506], [4.013, 2.317, -2.048], [2.007, 5.793, -2.048], [0.0, 2.317, -2.048], [-2.007, 5.793, -2.048], [-2.007, 3.476, -1.229], [-4.013, 6.951, -1.229], [2.007, 3.476, -1.229], [0.0, 6.951, -1.229], [6.02, 3.476, 1.229], [4.013, 6.951, 1.229], [2.007, 3.476, 1.229], [0.0, 6.951, 1.229], [0.0, 4.634, 2.048], [2.007, 1.158, 2.048], [4.013, 4.634, 2.048], [6.02, 1.158, 2.048], [0.0, 4.634, 4.506], [2.007, 1.158, 4.506], [4.013, 4.634, 4.506], [6.02, 1.158, 4.506], [2.007, 5.793, 5.325], [4.013, 2.317, 5.325], [-2.007, 5.793, 5.325], [0.0, 2.317, 5.325], [-0.008, 2.318, 7.785], [1.999, 5.795, 7.784], [4.008, 2.317, 7.795], [-2.012, 5.793, 7.794], [1.995, 3.479, 8.606], [8.016, 0.003, 8.607], [-0.003, 6.949, 8.631], [-2.009, 3.474, 8.63], [8.015, 0.004, 11.072], [1.995, 3.479, 11.072], [0.012, 6.939, 11.109], [-1.995, 3.462, 11.109], [2.005, 1.156, 11.883], [4.012, 4.632, 11.882], [0.0, 4.628, 11.968], [6.02, 1.152, 11.97], [1.72, 1.322, 14.54], [3.729, 4.795, 14.54], [-0.029, 4.647, 14.639], [5.99, 1.17, 14.64], [-2.15, 5.872, 15.52], [3.869, 2.394, 15.522], [-1.986, 3.458, 15.884], [0.022, 6.932, 15.889], [1.798, 3.599, 16.079], [7.817, 0.121, 16.078], [2.025, 1.154, 17.178], [4.034, 4.629, 17.179], [-0.235, 2.455, 17.769], [1.772, 5.93, 17.77], [4.298, 2.16, 18.108], [-1.72, 5.636, 18.106], [2.077, 3.436, 18.692], [-3.941, 6.912, 18.69], [4.252, 4.498, 19.665], [2.245, 1.022, 19.665], [6.08, 1.127, 19.632], [0.059, 4.602, 19.635], [2.183, 5.693, 20.457], [0.175, 2.214, 20.457], [-1.996, 3.471, 21.272], [4.024, -0.004, 21.272], [2.456, 3.216, 21.396], [-3.559, 6.689, 21.392], [0.28, 4.471, 22.218], [6.309, 0.99, 22.209], [2.406, 5.553, 23.04], [0.405, 2.088, 23.04], [4.245, 2.192, 22.998], [-1.782, 5.672, 23.008], [0.389, 6.726, 23.978], [-1.61, 3.262, 23.979], [4.2, 4.541, 24.56], [2.189, 1.058, 24.56], [0.705, 4.233, 24.904], [6.713, 0.765, 24.892]]}, "structure_relaxed_in_r2scan": {"lattice_angstrom": [[8.027, 0.0, 0.0], [-4.013, 6.951, 0.0], [-3.484, -0.311, 42.629]], "species": ["Cu", "Cu", "Cu", "Cu", "Cu", "Cu", "Cu", "Cu", "Sb", "Sb", "Sb", "Sb", "Ge", "Ge", "Ge", "Ge", "Ge", "Ge", "Ge", "Ge", "Ge", "Ge", "Ge", "Ge", "Ge", "Ge", "Ge", "Ge", "Ge", "Ge", "Ge", "Ge", "Ge", "Ge", "Ge", "Ge", "Ge", "Ge", "Ge", "Ge", "Ge", "Ge", "Ge", "Ge", "Ge", "Ge", "Ge", "Ge", "Ge", "Ge", "Ge", "Ge", "Ge", "Ge", "Ge", "Ge", "Ge", "Ge", "Ge", "Ge", "Ge", "Ge", "Ge", "Ge", "Ge", "Ge", "Ge", "Ge", "Ge", "Ge", "Ge", "Ge", "Ge", "Ge", "Ge", "Ge", "Sb", "Sb", "Sb", "Sb", "Cu", "Cu", "Cu", "Cu", "Cu", "Cu", "Cu", "Cu", "Sb", "Sb", "Sb", "Sb", "Cu", "Cu", "Cu", "Cu", "Cu", "Cu", "Cu", "Cu", "Sb", "Sb", "Sb", "Sb", "Cu", "Cu", "Cu", "Cu", "Cu", "Cu", "Cu", "Cu", "Sb", "Sb", "Sb", "Sb"], "cartesian_positions_angstrom": [[-0.062, 2.365, -17.148], [1.953, 5.835, -17.142], [-3.798, 6.842, -16.068], [2.218, 3.36, -16.068], [3.944, 0.048, -15.906], [-2.06, 3.514, -15.859], [6.166, 1.071, -15.528], [0.156, 4.564, -15.529], [-1.972, 5.786, -14.602], [4.042, 2.301, -14.602], [0.302, 2.151, -14.527], [2.334, 5.613, -14.521], [-2.014, 5.802, -11.948], [4.005, 2.324, -11.948], [1.999, 5.801, -11.872], [-0.005, 2.324, -11.871], [-0.025, 6.969, -11.096], [5.996, 3.494, -11.099], [-4.008, 6.951, -11.065], [2.012, 3.477, -11.065], [6.025, 3.476, -8.625], [0.005, 6.951, -8.623], [2.016, 3.472, -8.603], [-4.003, 6.949, -8.603], [6.023, 1.159, -7.794], [0.003, 4.635, -7.794], [2.012, 1.158, -7.786], [4.019, 4.634, -7.786], [2.007, 1.158, -5.325], [0.0, 4.634, -5.325], [6.02, 1.158, -5.325], [4.013, 4.634, -5.325], [4.013, 2.317, -4.506], [2.007, 5.793, -4.506], [0.0, 2.317, -4.506], [-2.007, 5.793, -4.506], [4.013, 2.317, -2.048], [2.007, 5.793, -2.048], [0.0, 2.317, -2.048], [-2.007, 5.793, -2.048], [-2.007, 3.476, -1.229], [-4.013, 6.951, -1.229], [2.007, 3.476, -1.229], [0.0, 6.951, -1.229], [6.02, 3.476, 1.229], [4.013, 6.951, 1.229], [2.007, 3.476, 1.229], [0.0, 6.951, 1.229], [0.0, 4.634, 2.048], [2.007, 1.158, 2.048], [4.013, 4.634, 2.048], [6.02, 1.158, 2.048], [0.0, 4.634, 4.506], [2.007, 1.158, 4.506], [4.013, 4.634, 4.506], [6.02, 1.158, 4.506], [2.007, 5.793, 5.325], [4.013, 2.317, 5.325], [-2.007, 5.793, 5.325], [0.0, 2.317, 5.325], [-0.009, 2.321, 7.788], [1.998, 5.796, 7.788], [4.007, 2.319, 7.795], [-2.013, 5.795, 7.795], [1.993, 3.482, 8.608], [8.013, 0.006, 8.609], [-0.009, 6.954, 8.626], [-2.016, 3.479, 8.627], [8.017, 0.004, 11.073], [1.998, 3.479, 11.073], [0.019, 6.937, 11.101], [-1.987, 3.462, 11.102], [2.009, 1.155, 11.882], [4.015, 4.631, 11.882], [0.001, 4.631, 11.954], [6.021, 1.155, 11.954], [1.659, 1.358, 14.533], [3.667, 4.832, 14.534], [-0.063, 4.667, 14.61], [5.956, 1.191, 14.611], [-2.191, 5.898, 15.542], [3.828, 2.42, 15.543], [-1.98, 3.457, 15.885], [0.028, 6.931, 15.889], [1.761, 3.618, 16.085], [7.781, 0.142, 16.083], [2.03, 1.147, 17.157], [4.037, 4.622, 17.157], [-0.246, 2.462, 17.771], [1.761, 5.936, 17.772], [4.295, 2.156, 18.116], [-1.724, 5.632, 18.114], [2.086, 3.432, 18.677], [-3.933, 6.908, 18.675], [4.247, 4.501, 19.65], [2.241, 1.025, 19.65], [6.094, 1.116, 19.613], [0.072, 4.592, 19.614], [2.178, 5.694, 20.482], [0.171, 2.219, 20.481], [-2.001, 3.474, 21.267], [4.019, -0.002, 21.267], [2.478, 3.204, 21.381], [-3.54, 6.678, 21.379], [0.305, 4.459, 22.17], [6.328, 0.981, 22.167], [2.412, 5.556, 23.036], [0.408, 2.085, 23.036], [4.26, 2.179, 22.994], [-1.763, 5.656, 22.998], [0.401, 6.721, 23.972], [-1.601, 3.252, 23.972], [4.218, 4.526, 24.533], [2.208, 1.044, 24.533], [0.74, 4.212, 24.877], [6.75, 0.742, 24.868]]}}, {"contact_face": "(101)", "contact_strains_percent": [0.2, -4.2], "area_angstrom2": 55.8, "formula": "Cu32Ge64Sb20", "electron_barrier_eV": 0.37, "hole_barrier_eV": 0.29, "interface_energy_J_per_m2": 0.37, "k_mesh": [4, 4, 1], "largest_force_eV_per_angstrom": 0.038, "relaxation_settled": true, "thickest_mixed_layer_angstrom": 0.0, "contact_atoms": 52, "contact_atoms_over_3.6_angstrom_from_the_semiconductors": 44, "structure_from_the_learned_potential": {"lattice_angstrom": [[8.027, 0.0, 0.0], [-4.013, 6.951, 0.0], [-2.029, 0.528, 42.687]], "species": ["Cu", "Cu", "Cu", "Cu", "Cu", "Cu", "Cu", "Cu", "Sb", "Sb", "Sb", "Sb", "Ge", "Ge", "Ge", "Ge", "Ge", "Ge", "Ge", "Ge", "Ge", "Ge", "Ge", "Ge", "Ge", "Ge", "Ge", "Ge", "Ge", "Ge", "Ge", "Ge", "Ge", "Ge", "Ge", "Ge", "Ge", "Ge", "Ge", "Ge", "Ge", "Ge", "Ge", "Ge", "Ge", "Ge", "Ge", "Ge", "Ge", "Ge", "Ge", "Ge", "Ge", "Ge", "Ge", "Ge", "Ge", "Ge", "Ge", "Ge", "Ge", "Ge", "Ge", "Ge", "Ge", "Ge", "Ge", "Ge", "Ge", "Ge", "Ge", "Ge", "Ge", "Ge", "Ge", "Ge", "Sb", "Sb", "Sb", "Sb", "Cu", "Cu", "Cu", "Cu", "Cu", "Cu", "Cu", "Cu", "Sb", "Sb", "Sb", "Sb", "Cu", "Cu", "Cu", "Cu", "Cu", "Cu", "Cu", "Cu", "Sb", "Sb", "Sb", "Sb", "Cu", "Cu", "Cu", "Cu", "Cu", "Cu", "Cu", "Cu", "Sb", "Sb", "Sb", "Sb"], "cartesian_positions_angstrom": [[2.011, 5.863, -17.194], [-2.003, 5.863, -17.194], [4.014, 4.448, -16.063], [0.002, 4.448, -16.063], [2.002, 1.247, -15.876], [6.015, 1.246, -15.874], [4.01, 6.85, -15.553], [-0.004, 6.85, -15.553], [-0.006, 2.337, -14.637], [4.006, 2.337, -14.637], [2.005, 5.55, -14.556], [-2.008, 5.549, -14.556], [0.01, 2.334, -11.965], [4.023, 2.333, -11.966], [-1.994, 5.794, -11.891], [2.019, 5.794, -11.891], [0.012, 0.022, -11.102], [4.025, 0.023, -11.102], [6.029, 3.469, -11.08], [2.017, 3.469, -11.08], [-4.008, 6.955, -8.625], [0.006, 6.954, -8.625], [-2.001, 3.469, -8.613], [2.011, 3.47, -8.613], [0.004, 4.635, -7.791], [4.018, 4.634, -7.792], [6.024, 1.155, -7.786], [2.012, 1.155, -7.786], [2.007, 1.158, -5.325], [0.0, 4.634, -5.325], [6.02, 1.158, -5.325], [4.013, 4.634, -5.325], [4.013, 2.317, -4.506], [2.007, 5.793, -4.506], [0.0, 2.317, -4.506], [-2.007, 5.793, -4.506], [4.013, 2.317, -2.048], [2.007, 5.793, -2.048], [0.0, 2.317, -2.048], [-2.007, 5.793, -2.048], [-2.007, 3.476, -1.229], [-4.013, 6.951, -1.229], [2.007, 3.476, -1.229], [0.0, 6.951, -1.229], [6.02, 3.476, 1.229], [4.013, 6.951, 1.229], [2.007, 3.476, 1.229], [0.0, 6.951, 1.229], [0.0, 4.634, 2.048], [2.007, 1.158, 2.048], [4.013, 4.634, 2.048], [6.02, 1.158, 2.048], [0.0, 4.634, 4.506], [2.007, 1.158, 4.506], [4.013, 4.634, 4.506], [6.02, 1.158, 4.506], [2.007, 5.793, 5.325], [4.013, 2.317, 5.325], [-2.007, 5.793, 5.325], [0.0, 2.317, 5.325], [-2.011, 5.796, 7.788], [2.001, 5.796, 7.787], [-0.004, 2.317, 7.791], [4.008, 2.317, 7.79], [2.002, 3.481, 8.611], [-2.013, 3.48, 8.611], [-0.004, 6.949, 8.624], [4.007, 6.948, 8.623], [1.996, 3.482, 11.077], [6.011, 3.483, 11.078], [-0.009, 6.927, 11.101], [4.005, 6.928, 11.1], [6.01, 1.158, 11.89], [1.998, 1.158, 11.89], [-0.01, 4.618, 11.963], [4.002, 4.617, 11.962], [5.993, 1.411, 14.556], [1.98, 1.407, 14.556], [3.984, 4.622, 14.632], [-0.026, 4.622, 14.632], [3.987, 0.109, 15.557], [-0.03, 0.109, 15.557], [-2.035, 5.714, 15.864], [1.978, 5.712, 15.875], [3.994, 2.514, 16.068], [-0.016, 2.514, 16.068], [6.007, 1.097, 17.193], [1.994, 1.094, 17.194], [1.984, 3.706, 17.77], [-2.029, 3.708, 17.769], [-0.009, 6.583, 18.132], [4.002, 6.583, 18.132], [3.994, 2.196, 18.691], [-0.021, 2.196, 18.691], [6.003, 0.838, 19.678], [1.99, 0.839, 19.679], [-0.023, 4.52, 19.644], [3.992, 4.519, 19.644], [5.998, 3.226, 20.463], [1.984, 3.227, 20.464], [1.983, 5.733, 21.285], [-2.03, 5.733, 21.285], [3.993, 1.752, 21.401], [-0.02, 1.751, 21.401], [3.988, 4.258, 22.224], [-0.025, 4.258, 22.224], [5.996, 2.966, 23.05], [1.984, 2.967, 23.051], [-0.018, 6.646, 23.011], [3.995, 6.646, 23.011], [-2.026, 5.292, 23.995], [1.988, 5.292, 23.995], [6.002, 0.902, 24.558], [1.989, 0.902, 24.557], [3.994, 3.779, 24.915], [-0.019, 3.78, 24.914]]}, "structure_relaxed_in_r2scan": {"lattice_angstrom": [[8.027, 0.0, 0.0], [-4.013, 6.951, 0.0], [-1.969, 0.517, 42.66]], "species": ["Cu", "Cu", "Cu", "Cu", "Cu", "Cu", "Cu", "Cu", "Sb", "Sb", "Sb", "Sb", "Ge", "Ge", "Ge", "Ge", "Ge", "Ge", "Ge", "Ge", "Ge", "Ge", "Ge", "Ge", "Ge", "Ge", "Ge", "Ge", "Ge", "Ge", "Ge", "Ge", "Ge", "Ge", "Ge", "Ge", "Ge", "Ge", "Ge", "Ge", "Ge", "Ge", "Ge", "Ge", "Ge", "Ge", "Ge", "Ge", "Ge", "Ge", "Ge", "Ge", "Ge", "Ge", "Ge", "Ge", "Ge", "Ge", "Ge", "Ge", "Ge", "Ge", "Ge", "Ge", "Ge", "Ge", "Ge", "Ge", "Ge", "Ge", "Ge", "Ge", "Ge", "Ge", "Ge", "Ge", "Sb", "Sb", "Sb", "Sb", "Cu", "Cu", "Cu", "Cu", "Cu", "Cu", "Cu", "Cu", "Sb", "Sb", "Sb", "Sb", "Cu", "Cu", "Cu", "Cu", "Cu", "Cu", "Cu", "Cu", "Sb", "Sb", "Sb", "Sb", "Cu", "Cu", "Cu", "Cu", "Cu", "Cu", "Cu", "Cu", "Sb", "Sb", "Sb", "Sb"], "cartesian_positions_angstrom": [[1.978, 5.866, -17.163], [-2.035, 5.866, -17.162], [4.011, 4.444, -16.074], [-0.002, 4.444, -16.074], [2.025, 1.204, -15.852], [6.038, 1.203, -15.85], [4.024, 6.822, -15.516], [0.01, 6.822, -15.516], [0.011, 2.335, -14.616], [4.024, 2.335, -14.616], [2.004, 5.494, -14.52], [-2.009, 5.493, -14.52], [0.022, 2.342, -11.948], [4.035, 2.342, -11.948], [-1.989, 5.809, -11.864], [2.025, 5.809, -11.864], [0.016, 0.038, -11.087], [4.029, 0.037, -11.087], [6.039, 3.479, -11.074], [2.025, 3.479, -11.074], [-4.002, 6.953, -8.616], [0.012, 6.953, -8.616], [-1.993, 3.473, -8.61], [2.02, 3.473, -8.61], [0.01, 4.635, -7.791], [4.024, 4.635, -7.791], [6.029, 1.159, -7.788], [2.015, 1.159, -7.788], [2.007, 1.158, -5.325], [0.0, 4.634, -5.325], [6.02, 1.158, -5.325], [4.013, 4.634, -5.325], [4.013, 2.317, -4.506], [2.007, 5.793, -4.506], [0.0, 2.317, -4.506], [-2.007, 5.793, -4.506], [4.013, 2.317, -2.048], [2.007, 5.793, -2.048], [0.0, 2.317, -2.048], [-2.007, 5.793, -2.048], [-2.007, 3.476, -1.229], [-4.013, 6.951, -1.229], [2.007, 3.476, -1.229], [0.0, 6.951, -1.229], [6.02, 3.476, 1.229], [4.013, 6.951, 1.229], [2.007, 3.476, 1.229], [0.0, 6.951, 1.229], [0.0, 4.634, 2.048], [2.007, 1.158, 2.048], [4.013, 4.634, 2.048], [6.02, 1.158, 2.048], [0.0, 4.634, 4.506], [2.007, 1.158, 4.506], [4.013, 4.634, 4.506], [6.02, 1.158, 4.506], [2.007, 5.793, 5.325], [4.013, 2.317, 5.325], [-2.007, 5.793, 5.325], [0.0, 2.317, 5.325], [-2.02, 5.792, 7.789], [1.993, 5.793, 7.789], [-0.016, 2.317, 7.793], [3.998, 2.317, 7.793], [1.988, 3.479, 8.614], [-2.025, 3.48, 8.614], [-0.017, 6.95, 8.619], [3.997, 6.95, 8.619], [1.98, 3.472, 11.079], [5.993, 3.472, 11.08], [-0.021, 6.915, 11.091], [3.992, 6.915, 11.092], [5.997, 1.142, 11.873], [1.983, 1.142, 11.872], [-0.03, 4.61, 11.954], [3.983, 4.61, 11.954], [5.989, 1.467, 14.529], [1.976, 1.465, 14.53], [3.974, 4.625, 14.624], [-0.037, 4.626, 14.624], [3.972, 0.14, 15.528], [-0.043, 0.14, 15.528], [-2.055, 5.759, 15.852], [1.958, 5.756, 15.86], [3.975, 2.518, 16.087], [-0.037, 2.519, 16.087], [6.006, 1.095, 17.174], [1.993, 1.094, 17.175], [2.012, 3.717, 17.761], [-2.001, 3.719, 17.76], [-0.024, 6.568, 18.115], [3.989, 6.568, 18.115], [3.994, 2.17, 18.69], [-0.02, 2.17, 18.69], [5.993, 0.848, 19.662], [1.98, 0.848, 19.662], [0.017, 4.485, 19.609], [4.032, 4.484, 19.609], [6.041, 3.223, 20.48], [2.027, 3.224, 20.48], [1.965, 5.744, 21.278], [-2.048, 5.744, 21.278], [4.028, 1.736, 21.396], [0.015, 1.736, 21.396], [3.963, 4.258, 22.196], [-0.05, 4.257, 22.196], [5.973, 2.996, 23.067], [1.96, 2.996, 23.067], [0.006, 6.633, 23.013], [4.019, 6.633, 23.013], [-2.006, 5.31, 23.984], [2.008, 5.31, 23.984], [6.031, 0.912, 24.559], [2.018, 0.912, 24.559], [3.989, 3.761, 24.912], [-0.024, 3.761, 24.912]]}}], "run_times": ["structure search with the learned potential PET-MAD, 2 runs (116 atoms): 620 to 662 s each on 16 vCPUs (AMD EPYC).", "r²SCAN relaxation in our DFT code, 2 runs (116 atoms): 111 to 115 s each on 16 vCPUs (AMD EPYC).", "r²SCAN single point in our DFT code (116 atoms): 1,255 s on 16 vCPUs (AMD EPYC).", "r²SCAN single point in our DFT code (116 atoms): 195 s on 16 vCPUs (AMD EPYC)."]}